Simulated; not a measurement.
{"formula": "LaAuO3", "space_group": "P2_1/m", "property": "Mössbauer parameters", "of": {"nucleus": "197Au"}, "method": {"name": "r²SCAN", "program": "dft", "known_error": "Those of linear gold(I) were 11 to 38% too small, and those of square-planar gold(III) up to 1.9 mm/s off, most of all where the measured one is near zero."}, "notes": ["Spin–orbit coupling is left out, which can move the gradients at and beside Au. In our tests it moved some heavy elements' by next to nothing, and Bi's in Bi₂Se₃ by over half.", "The remaining notes are on the crystal's structure and ground state.", "In our tests on compounds of Rh, Ir, Pd, Pt or Au with oxygen or a halogen, the gap in r²SCAN was typically 30 to 50% narrower than HSE06's, which may itself be too wide."], "caution": "The crystal's structure or ground state is in some doubt; see the notes after the results.", "structure": {"cell": {"a": 3.97, "b": 6.596, "c": 6.485, "beta": 111.81}, "sites": [["La", "2e", 0.2997, 0.25, 0.5899], ["Au", "2a", 0, 0, 0], ["O", "2e", 0.709, 0.25, -0.0037], ["O", "4f", 0.1437, 0.5271, 0.3287]], "relaxed_in": "r²SCAN", "starting_structure": "a calculated one from the Alexandria database"}, "values": {"sites": {"Au": {"isomer_shift_mm_per_s": null, "quadrupole_splitting_mm_per_s": 2.1, "Vzz_1e21_V_per_m2": 18.5, "asymmetry": 0.66, "Vzz_axis": "at 89° to its shortest bond (to O)"}}}, "ground_state": {"method": "r²SCAN", "program": "dft", "energy_above_hull_meV_per_atom": 26, "magnetic_order": "none"}, "notes_on_the_results": {"notes": ["The parameters are for atoms at rest. Velocities are for the γ ray of 77.3 keV. The splitting has the sign of eQVzz, for the ground level's tabulated quadrupole moment Q of +547 mb (Stone, IAEA, INDC(NDS)-0833, 2021).", "At Au the isomer shift comes out as +1.42 mm/s.", "By Löwdin's projections in the DFT code, Au's d orbitals hold 9.00 electrons, and dxy + dx²−y² − (dxz + dyz)/2 − dz² is −0.66, with z along the axis of Vzz. These counts move charge from anions to cations, so they compare only between sites with like neighbours, and to about 0.03 electron. A positive imbalance makes Vzz more positive, but uneven p orbitals, which aren't counted, often outweigh it.", "The isomer shift is against a source in Pt, from the density at the nucleus by a straight line that is fitted to the measured shifts of 12 sites. It misses those by nearly a fifth of their range, so the shift isn't given as a value.", "The remaining notes are on the crystal's structure and ground state.", "The crystal's relaxation moved far from the starting structure.", "The crystal lies 26 meV per atom above another structure of this formula, a measured one (COD 1510212) in space group Pbcm."]}, "run_times": {"this_property": ["r²SCAN single point with electric field gradients (10 atoms, 240 k-points): 31 s on 4 vCPUs (Intel Xeon).", "r²SCAN single point (10 atoms, 240 k-points): 25 s on 4 vCPUs (AMD EPYC).", "Together these used 3.7 vCPU-minutes."]}}